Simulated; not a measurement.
{"formula": "CdSnP2", "space_group": "I-42d", "property": "the band gap in LAK, TASK, mTASK or HLE17, semilocal stand-ins for a hybrid", "method": {"name": "a meta-GGA made for gaps, starting from the crystal as relaxed in r²SCAN+rVV10", "program": "VASP 6.6.1", "settings": {"functional": "mTASK"}, "run_in": "mTASK", "in_general": "Each meta-GGA is self-consistent on the ground state's structure and magnetic order, without spin–orbit coupling. In our tests against measured gaps, mean errors for s–p semiconductors and wide-gap insulators were: TASK +0.1 and −0.5 eV, mTASK +0.4 and +0.5, LAK −0.2 and −2.4, HLE17 −0.3 and −1.7, and r²SCAN −0.6 and −2.5. All were low for oxides with empty d shells, and TASK averaged −0.7 in oxides and fluorides. VASP gives the levels, and our own scripts find the band edges. Any check in GPAW calls Libxc through a wrapper of our own for LAK and HLE17, and makes some of its PAW files afresh."}, "structure": {"cell": {"a": 5.911, "c": 11.551}, "sites": [["Cd", "4a", 0, 0, 0], ["Sn", "4b", 0, 0, 0.5], ["P", "8d", 0.2571, 0.25, 0.125]], "relaxed_in": "r²SCAN+rVV10", "starting_structure": "a calculated one from the Materials Project"}, "values": {"band_gap_in_mTASK_in_eV": 1.59, "excess_of_the_least_direct_gap_over_the_band_gap_in_mTASK_in_eV": 0}, "notes_on_the_results": {"notes": ["Band gap in mTASK, by VASP, on the structure that r²SCAN+rVV10 gave: 1.59 eV, direct, at Γ.", "Band gap in r²SCAN+rVV10 itself, by our DFT code in the ground state: 0.81 eV, direct, at Γ."]}, "run_times": {"this_calculation": ["VASP, mTASK ground state and band-edge search (8 atoms, 5×5×5 k-mesh): 3.2 min on 16 vCPUs (AMD EPYC)."]}}